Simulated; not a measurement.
{"formula": "Mg4Co7Sb6", "space_group": "Im-3m", "property": "optical response and colour of a metal", "method": {"name": "r²SCAN", "program": "dft", "known_error": "In our tests on 21 metals, its reflectance near 633 nm missed the measured one by 4 percentage points in the median, but by 19 to 28 in copper, TiN and AuAl₂, and in an earlier test by 38 in VN."}, "notes": ["The spectrum is that of independent particles, without local fields or spin–orbit coupling. The free electrons' damping isn't calculated, but taken as 0.1 eV. The transitions between bands are smeared by 0.1 eV, and their lifetimes, which would smooth peaks and dips, are left out.", "A reflectance is a flat surface's at normal incidence, and the colour is that of its mirror reflection in daylight. They and ε are means over polarisations. The film is free-standing and has that mean ε, and the sunlight is AM1.5G. The sphere is far smaller than the wavelength, and a value for a range is a mean over photon energy.", "These are the figures of the magnetic order that is given, and can change much with that order. The plasma energy and colour can be far off if the moments are false. Its magnetic order, with its orbitals, has less symmetry than the structure, and so adds to any difference between polarisations. Domains, or warmth, would average that part out.", "The lowest plasmon is taken as the first energy at which ε₁ rises through zero with an ε₂ under 2, or under 5 if that zero is sharp. The strongest peak of energy loss can lie far higher. Over 8 eV ε₁ often grazes zero, so the plasmon can be many eV wide, and another zero could have counted. Its energy hasn't been tested against measurement.", "The remaining notes are on the crystal's structure and ground state.", "r²SCAN puts the magnetic metals Cr, Fe and Co too low in energy beside many of their compounds, so one that has been made can seem unstable, most of all where that element is among its competing phases.", "r²SCAN can give a metal moments that are too large, or that the real one lacks, and can choose the wrong order."], "caution": "The crystal's structure or ground state is in some doubt; see the notes after the results.", "values": {"unscreened_plasma_energy_of_free_electrons_eV": 1.65, "lowest_plasmon_eV": 17.37, "interband_onset_eV": null, "reflectance_percent": {"450 nm": 48, "550 nm": 49, "633 nm": 52, "650 nm": 53}, "permittivity_at_633_nm": {"ε1": 3.5, "ε2": 21}, "interband_ε2": {"0.5 eV": 24, "0.75 eV": 33, "1 eV": 38, "1.25 eV": 25, "1.5 eV": 26, "2 eV": 20, "3 eV": 13, "5 eV": 9.7}, "colour_CIELAB": {"L*": 76, "a*": 0, "b*": 2, "C*": 2}, "sunlight_absorbed_by_an_opaque_piece_percent": 47, "daylight_through_a_10_nm_film_percent": 24, "width_of_hyperbolic_range_eV": null, "absorption_of_a_small_sphere_in_water_um2_per_um3": {"400 to 700 nm": 14, "700 to 1350 nm": 4.0}, "mean_interband_ε2_from_800_to_2500_nm": 30}, "structure": {"cell": {"a": 8.238}, "sites": [["Mg", "8c", 0.25, 0.25, 0.25], ["Co", "2a", 0, 0, 0], ["Co", "12d", 0.25, 0, 0.5], ["Sb", "12e", 0.3122, 0, 0]], "relaxed_in": "r²SCAN", "starting_structure": "a guess, made by putting other elements into a known structure and scaling its cell"}, "ground_state": {"method": "r²SCAN", "program": "dft", "energy_above_hull_meV_per_atom": 190, "magnetic_order": "ferrimagnetic"}, "notes_on_the_results": {"notes": ["The free electrons' plasma energy is 1.65 eV (1.7 along b, 1.7 along a and 1.5 along c). The mean ε₁ first rises through zero at 0.22 eV, but with an ε₂ of 31 that is too damped to count as a plasmon. The lowest zero that is sharp, or has little loss, is the plasmon at 17.37 eV.", "Up to 8 eV, the mean ε₂ of the transitions between bands has a local peak of 39 at 0.9 eV. It is already over 1 at 0.3 eV, the lowest energy that is looked at, so no onset is given. A clear window, in which it stays under 1 just above the plasmon, is looked for only where the plasmon lies under 5 eV.", "The absorption of a small sphere of it in water has no strong, clear peak between 0.5 and 5 eV, but rises to 46 μm² per μm³ by 5 eV. The sphere's plasmon needs ε₁ near −3.5 and a small ε₂.", "From 1.15 eV to 1.20 eV, ε₁ is negative for one polarisation and positive for another. But to count as hyperbolic it has to be larger in size than ε₂ in both, and no such range is 0.05 eV wide. Within that stretch it comes nearest at 1.16 eV, where ε is −0.49 + 34i along c and 14 + 28i along a.", "The order of its spins splits polarisations that the structure makes alike, so its contrast between polarisations and any hyperbolic range may owe something to that order, and aren't given as values.", "The remaining notes are on the crystal's structure and ground state.", "A non-collinear magnetic order, of which none was calculated, is likely to be lower.", "In its magnetic order, a distortion strains the crystal by up to 0.2% and shifts atoms by up to 0.01 Å, which is averaged out in the structure that is given."]}, "run_times": {"this_property": ["r²SCAN single point with independent-particle optics (17 atoms, 8×8×8 k-mesh, 245 bands, k·p interpolation between the k-points, spin-polarised): 3.1 min on 16 vCPUs (Intel Xeon)."]}}